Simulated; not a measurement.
{"formula": "PbMn2F8", "space_group": "I-42m", "property": "orbital make-up of the electronic states", "method": {"name": "r²SCAN+U (U = 1.7 eV on Mn), with Löwdin's projections of the states", "program": "our DFT code", "known_error": "In our tests on eleven compounds of Cr to Ni, VASP's U, which acts on other orbitals than our DFT code's, gave the d states 1 to 9 points more of the valence edge, in one made the lowest empty state another band's, and moved the d states' centre up by up to 0.4 eV and the anion's p down by up to 0.6 in the five where those were compared, while another choice of orbitals often changes a share by 10 to 60% of itself."}, "notes": ["Our DFT code projects the states on free atoms' orbitals, made orthogonal by Löwdin's method, and our own script averages over energy, so counts and shares are approximate.", "A shell's centre is the mean energy of the middle 80% of its filled states, over all its element's atoms, and its marks are the means around their 10% and 90% points. Its count includes its share of the bonds, so a formally empty shell has one too.", "What a shell has below the lowest energy that is counted, as in the 2s bands of N, O and F, is left out, so its count can be short.", "Energies are from the valence-band top, and states are counted down to −12 eV, or −17 for Pb 6s. A shell may have gaps between its marks, so its centre is a mean and needn't be a level. Weight in a distant band can pull a mark far out, and the centre too.", "The U lowers the filled states of the shell that it acts on and raises the empty ones, so these figures depend on its size.", "The shares of the highest filled and the lowest empty state are means over any states that are degenerate with them. Those within 0.3 eV can differ, since a flatter band nearby can outweigh that state.", "The rest of the states lies in shells that aren't named, such as most elements' outer s, or in no orbital, as between the atoms. Most metals' empty p shells aren't projected on, so their neighbours' counts and shares take in part of that weight.", "These states are calculated without spin–orbit coupling, which would split Pb 6p.", "The remaining notes are on the crystal's structure and ground state.", "In our tests on five chlorides and bromides, the gap in r²SCAN with a U was up to 1.5 eV too narrow. We have tested no fluoride, whose gap may be several eV too narrow.", "With spin–orbit coupling a gap in r²SCAN+U is usually too narrow, so it needn't be nearer the real one than the gap without.", "r²SCAN+U can choose the wrong magnetic order, or give one to a crystal that really has none."], "caution": "The crystal's structure or ground state is in some doubt; see the notes after the results.", "values": {"filled_shells": {"Pb 6s": {"electrons_per_atom": 1.9, "centre_eV": -4.8, "lower_mark_eV": -7.3, "upper_mark_eV": -1.4}, "Pb 6p": {"electrons_per_atom": 0.6, "centre_eV": -4.45, "lower_mark_eV": -5.7, "upper_mark_eV": -2.6}, "Mn 3d": {"electrons_per_atom": 4.7, "centre_eV": -3.45, "lower_mark_eV": -5.8, "upper_mark_eV": -0.9}, "F 2p": {"electrons_per_atom": 5.6, "centre_eV": -3.55, "lower_mark_eV": -5.5, "upper_mark_eV": -1.8}}, "shares_within_0.3_eV_of_the_valence_band_top_percent": {"Mn 3d": 50, "F 2p": 42, "Pb 6s": 4, "the rest": 4}, "shares_within_0.3_eV_of_the_conduction_band_bottom_percent": {"Mn 3d": 62, "F 2p": 29, "Pb 6p": 4, "the rest": 4}, "shares_of_the_highest_filled_state_percent": {"Mn 3d": 53, "F 2p": 42, "Pb 6s": 1, "the rest": 5}, "shares_of_the_lowest_empty_state_percent": {"Mn 3d": 63, "F 2p": 24, "Pb 6p": 7, "the rest": 5}, "other_spins_edge_below_the_valence_band_top_eV": 1.35, "other_spins_edge_above_the_conduction_band_bottom_eV": 2.13, "top_and_bottom_have_opposite_spins": false}, "structure": {"cell": {"a": 4.94, "c": 12.162}, "sites": [["Pb", "2a", 0, 0, 0], ["Mn", "4e", 0, 0, 0.3059], ["F", "8i", 0.187, 0.187, 0.4112], ["F", "8i", 0.1876, 0.1876, 0.195]], "relaxed_in": "r²SCAN+U (U = 1.7 eV on Mn)", "starting_structure": "a calculated one from the Open Quantum Materials Database"}, "ground_state": {"method": "r²SCAN+U", "program": "our DFT code", "energy_above_hull_meV_per_atom": 0, "magnetic_order": "ferromagnetic", "kind_of_order_is_decided_in_this_method": false}, "notes_on_the_results": {"notes": ["The remaining notes are on the crystal's structure and ground state.", "The crystal's relaxation began in space group I-4 with 11 atoms in the primitive cell, and ended within 0.03 Å of the higher symmetry of space group I-42m.", "The magnetic order is undecided, since the lowest states are too close to rank with confidence.", "The gap depends on the order: in r²SCAN+U and on the same k-points, another state, with opposed spins and no net moment, has a gap that is 0.12 eV wider.", "The electrons with a U may settle in several states, and this is the lowest that a search found in this cell."]}, "run_times": {"this_property": ["Our DFT code, r²SCAN+U single point with density of states (11 atoms, 6×6×6 k-mesh, 12×12×12 k-mesh for the density of states, spin-polarised): 48 s on 16 vCPUs (Intel Xeon)."]}}